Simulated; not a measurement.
{"formula": "TiCuSi", "space_group": "Pnma", "property": "electric field gradients and quadrupole couplings", "method": {"name": "r²SCAN", "program": "dft", "known_error": "In our tests on 74 crystals, 83 quadrupole couplings of various elements lay typically 10% from the measured ones, and within 25% four times in five, though small ones can be far off."}, "notes": ["The gradients are for atoms at rest. Vzz is the tensor's principal value of largest size. A coupling is the size of eQVzz/h, for the isotope's tabulated quadrupole moment Q (Stone, IAEA, INDC(NDS)-0833, 2021)."], "caution": "Some of these results are doubtful; see the notes after them.", "values": {"sites": {"Ti": {"Vzz_1e21_V_per_m2": -1.9, "asymmetry": 0.5, "isotope": "49Ti", "quadrupole_coupling_size_MHz": 11.4, "highest_NQR_line_MHz": 2.38}, "Cu": {"Vzz_1e21_V_per_m2": 1.03, "asymmetry": 0.96, "Vzz_axis": "at 75° to its shortest bond (to Si)", "isotope": "63Cu", "quadrupole_coupling_size_MHz": 5.5, "highest_NQR_line_MHz": 3.14}, "Si": {"Vzz_1e21_V_per_m2": 2.48, "asymmetry": 0.1}}}, "structure": {"cell": {"a": 6.17, "b": 3.732, "c": 7.082}, "sites": [["Ti", "4c", 0.0174, 0.25, 0.1842], ["Cu", "4c", 0.1559, 0.25, 0.5688], ["Si", "4c", 0.2689, 0.25, 0.885]], "relaxed_in": "r²SCAN", "starting_structure": "a calculated one from the Materials Project"}, "ground_state": {"method": "r²SCAN", "program": "dft", "energy_above_hull_meV_per_atom": 0, "magnetic_order": "none"}, "notes_on_the_results": {"notes": ["By Löwdin's projections, Cu's d orbitals hold 9.65 electrons, and dxy + dx²−y² − (dxz + dyz)/2 − dz² is −0.01, with z along the axis of Vzz. These counts move charge from anions to cations, so they compare only between sites with like neighbours, and to about 0.03 electron. A positive imbalance makes Vzz more positive, but uneven p orbitals, which aren't counted, often outweigh it.", "At Ti and Si, a coarser mesh of k-points may change the gradient by up to a quarter, or by 0.04 × 10²¹ V/m² where it is small.", "Where the asymmetry is near 1, Vzz's sign and axis say little."]}, "run_times": {"this_property": ["r²SCAN single point with electric field gradients (12 atoms, 1,176 k-points): 9 s on 16 vCPUs (AMD EPYC).", "r²SCAN single point with electric field gradients (12 atoms, 540 k-points): 40 s on 4 vCPUs (AMD EPYC).", "r²SCAN single point (12 atoms, 540 k-points): 20 s on 4 vCPUs (AMD EPYC).", "Together these used 6.4 vCPU-minutes."]}}